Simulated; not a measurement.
{"formula": "NiP", "space_group": "Cmc2_1", "property": "phonon-limited electrical resistivity", "method": {"name": "Harmonic phonons and their coupling to the electrons by linear response in r²SCAN, without spin–orbit coupling, and then the Boltzmann equation, whose result our own script scales to the converged plasma energy", "program": "dft", "known_error": "In our tests it gave 0.35 to 1.6 times the measured resistivities of 37 compounds, and typically 0.85 times."}, "notes": ["The mesh of phonons stands for a supercell 12 Å wide. The electrons' smearing of 0.4 eV, with which the phonons were calculated, can hide a weak charge-density wave. For the sums over the Fermi surface, the phonons and their coupling were interpolated onto a much denser mesh.", "The resistivity that is given without an axis is the inverse of the conductivity's mean over directions, the mean free path is a mean too, and the plasma energy a root mean square.", "In our tests on 20 superconductors, λ in r²SCAN was typically 1.5 times the value inferred from experiment."], "caution": "Some of these results are doubtful; see the notes after them.", "structure": {"cell": {"a": 10.098, "b": 5.89, "c": 4.941}, "sites": [["Ni", "4a", 0, 0.0527, 0], ["Ni", "8b", 0.1463, 0.4437, 0.0303], ["P", "4a", 0, 0.3115, 0.3423], ["P", "8b", 0.1602, 0.1876, 0.6934]], "relaxed_in": "r²SCAN", "starting_structure": "a calculated one from the Materials Project"}, "values": {"resistivity_300K_microohm_cm": 48, "resistivity_by_axis_300K_microohm_cm": {"a": 78, "b": 69, "c": 28}, "resistivity_rise_300K_percent_per_K": 0.38, "resistivity_77K_microohm_cm": 6.0, "resistivity_of_8nm_wire_along_best_of_three_axes_300K_microohm_cm": 37, "current_weighted_mean_free_path_300K_nm": 5.1, "drude_lifetime_300K_fs": 14, "electronic_thermal_conductivity_by_wiedemann_franz_300K_W_per_m_K": 15, "plasma_energy_eV": 2.7, "plasma_energy_by_axis_eV": {"a": 2.0, "b": 2.1, "c": 3.7}, "root_mean_square_fermi_speed_1e6_m_per_s": 0.32, "states_of_both_spins_at_fermi_level_per_eV_per_atom": 0.34, "electron_phonon_coupling_lambda": 0.29, "transport_electron_phonon_coupling": 0.32, "phonon_energy_below_which_half_of_the_transport_coupling_lies_meV": 21, "phonon_energy_below_which_half_of_the_resistivity_at_77K_lies_meV": 15}, "ground_state": {"method": "r²SCAN", "program": "dft", "energy_above_hull_meV_per_atom": 45, "magnetic_order": "none"}, "notes_on_the_results": {"notes": ["The density of states is averaged over much less than 0.1 eV, and a mean over that range differs from it.", "In μΩ cm, the resistivity is 1207 times the transport coupling, λ_tr, over the square of the plasma energy in eV, times 0.92 for how fully 300 K excites the phonons, and times 0.97 for the rest: the current favours the states that scatter least, and the bands change within kT of the Fermi level. The rise with temperature and the value at 77 K are by Ziman's formula, which at 77 K lay 10 to 80% above the full Boltzmann equation in our tests.", "The wire is a square one along c, the best of three directions at right angles, whose walls scatter every electron diffusely. Wires in other directions may differ: in our two tests on cubic metals, they gave up to 7% more in NiAl, and about twice as much in ReO₃.", "The mean free path isn't scaled to the converged plasma energy, and its convergence with the mesh for the Fermi surface wasn't checked. With an eighth of the points on the mesh for the Fermi surface, the resistivity comes out within 1%, and the wire's differs by 1%. The full mesh's density of states is within 3% of the converged one. The phonons' own mesh wasn't refined. At q = (0.5, 0.5, 0) and q = (0.5, 0.5, 0.5) in the reciprocal axes of the cell that is given, where a distortion would double the primitive cell, the phonons are merely interpolated, so an instability there could be missed.", "The remaining notes are on the crystal's structure and ground state.", "Another structure of this formula, a measured one (COD 1537574) in space group Pbca, lies 28 meV per atom below the crystal."]}, "run_times": {"this_property": ["r²SCAN single point, 2 runs (12 atoms): 14 s (72 k-points) and 53 s (600 k-points) on 4 vCPUs (Intel Xeon).", "r²SCAN relaxation (12 atoms, 256 k-points, 2 steps): 7 s on 16 vCPUs (Intel Xeon).", "r²SCAN DFPT electron–phonon coupling with its ground state, Boltzmann resistivity and Eliashberg equations (12 atoms, 216 k-points, 8-point q-mesh, 4,096-point fine k- and q-mesh): 68 min on 60 vCPUs (Intel Xeon).", "Together these used 68 vCPU-hours."]}}